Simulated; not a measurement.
{"formula": "Sc5As2Te2", "space_group": "Cmce", "property": "electric field gradients and quadrupole couplings", "method": {"name": "r²SCAN", "program": "dft", "known_error": "In our tests on 74 crystals, none a known magnet or with a U, 83 quadrupole couplings lay typically 10% from the measured ones, but small ones can be far off, and in four salts with nearly degenerate d orbitals Fe's Mössbauer splittings were mostly 1.6 to 3 times too large."}, "notes": ["The gradients are for atoms at rest. Vzz is the tensor's principal value of largest size. A coupling is the size of eQVzz/h, for the isotope's tabulated quadrupole moment Q (Stone, IAEA, INDC(NDS)-0833, 2021). A site's number counts its element's sites in the structure's order.", "Spin–orbit coupling is left out, which can move the gradients at and beside Te. In our tests it moved some heavy elements' by next to nothing, and Bi's in Bi₂Se₃ by over half.", "The gradients are those of the magnetic state, whose order, uneven filling of the orbitals or slight distortion can give a site a gradient or an asymmetry that the structure's symmetry forbids. Where it makes a site's atoms differ, the largest is given. An NQR line leaves out the hyperfine field of that order, which would split it.", "The remaining notes are on the crystal's structure and ground state.", "r²SCAN can give a metal moments that are too large, or that the real one lacks, and can choose the wrong order."], "caution": "Some of these results are doubtful; see the notes after them.", "structure": {"cell": {"a": 14.219, "b": 7.445, "c": 7.446}, "sites": [["Sc", "4a", 0, 0, 0], ["Sc", "16g", 0.1218, 0.151, 0.3455], ["As", "8f", 0, 0.1498, 0.6468], ["Te", "8d", 0.2033, 0, 0]], "relaxed_in": "r²SCAN", "starting_structure": "a calculated one from the Alexandria database"}, "values": {"sites": {"Sc1": {"Vzz_1e21_V_per_m2": 1.23, "asymmetry": 0.63, "isotope": "45Sc", "quadrupole_coupling_size_MHz": 6.54, "highest_NQR_line_MHz": 1.34}, "Sc2": {"Vzz_1e21_V_per_m2": -1.77, "asymmetry": 0.67, "isotope": "45Sc", "quadrupole_coupling_size_MHz": 9.41, "highest_NQR_line_MHz": 1.92}, "As": {"Vzz_1e21_V_per_m2": -1.22, "asymmetry": 0.23, "Vzz_axis": "at 40° to its shortest bond (to Sc)", "isotope": "75As", "quadrupole_coupling_size_MHz": 9.2, "highest_NQR_line_MHz": 4.64}, "Te": {"Vzz_1e21_V_per_m2": -2.19, "asymmetry": 0.23}}}, "ground_state": {"method": "r²SCAN", "program": "dft", "energy_above_hull_meV_per_atom": 109, "magnetic_order": "antiferromagnetic"}, "notes_on_the_results": {"notes": ["By Löwdin's projections, As's p orbital along the axis of Vzz holds 1.34 electrons, and the two across it 1.38 each on average. These counts move charge from anions to cations, so they compare only between sites with like neighbours, and to about 0.03 electron. In our tests an imbalance of under 0.2 electron followed the gradient poorly.", "At Sc1, Sc2 and Te, a coarser mesh of k-points may change the gradient by up to a quarter, or by 0.04 × 10²¹ V/m² where it is small."]}, "run_times": {"this_property": ["r²SCAN single point with electric field gradients, 2 runs (36 atoms, spin-polarised): 75 s (64 k-points) and 2.3 min (144 k-points) on 16 vCPUs (AMD EPYC).", "r²SCAN single point (36 atoms, 144 k-points, spin-polarised): 3.3 min on 16 vCPUs (AMD EPYC).", "Together these used 1.8 vCPU-hours."]}}